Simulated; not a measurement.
{"formula": "Cr2O3", "space_group": "R-3c", "property": "the optical frequencies, with the atoms that move in each", "method": {"name": "lattice dynamics at Γ, starting from the crystal as relaxed in rev-vdW-DF2", "program": "VASP 6.6.1", "run_in": "rev-vdW-DF2", "as_run": ["VASP calculated the vibrations at Γ from displacements in rev-vdW-DF2, for the relaxed crystal, in its magnetic order."], "in_general": "The harmonic frequencies at the zone centre of the primitive cell are calculated in the ground state's own method and magnetic order, for a metal or an insulator. They leave out the longitudinal shift, anharmonicity and the rest of the zone, so they can't show that a crystal is stable. Against 15 or more crystals' measurements, r²SCAN's and HSE06's highest frequency was typically 2 or 3% off, more if soft. Our DFT code gives the force constants, or VASP the forces on displaced atoms, from which our own scripts take them. The scripts impose the crystal's symmetry and the acoustic sum rule, and find the modes."}, "notes": ["VASP calculated the vibrations at Γ from displacements in rev-vdW-DF2, for the relaxed crystal, in its magnetic order."], "structure": {"cell": {"a": 4.9, "c": 13.76}, "sites": [["Cr", "12c", 0, 0, 0.1551], ["O", "18e", 0.313, 0, 0.25]], "relaxed_in": "rev-vdW-DF2", "starting_structure": "a measured one from the Crystallography Open Database"}, "values": {"lowest_optical_vibration_at_Γ_in_cm⁻¹": 243, "highest_vibration_at_Γ_without_the_longitudinal_shift_in_cm⁻¹": 632}, "notes_on_the_results": {"notes": ["Optical vibrations at Γ in cm⁻¹, each with the element that has the largest share of its kinetic energy: 243 (×2, 86% Cr), 248 (90% Cr), 255 (96% Cr), 296 (×2, 95% Cr), 316 (×2, 63% Cr), 370 (×2, 58% O), 383 (83% O), 395 (98% Cr), 424 (×2, 94% O), 449 (97% O), 493 (×2, 99% O), 504 (×2, 80% O), 508 (90% O), 523 (85% O), 569 (98% O), 589 (×2, 92% O), 611 (×2, 89% O), 632 (99% O). In a polar crystal these are the transverse frequencies.", "Each element's frequency in cm⁻¹, if one of its atoms moved in every primitive cell, all in step, with the other atoms held, as a root mean square over sites and directions: Cr 309 and O 489. The root mean square of all the frequencies at Γ, with the three acoustic ones as zero, is 426 cm⁻¹."]}, "run_times": {"this_calculation": ["VASP, rev-vdW-DF2 forces in one displaced cell for Γ phonons, 5 runs (10 atoms, 196 k-points, spin-polarised): 3.5 to 6.4 min each on 16 vCPUs (AMD EPYC), summing to 24 min."]}}